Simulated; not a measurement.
{"formula": "LaInO3", "space_group": "Pnma", "property": "point defect", "of": {"defect": "Mg on In's site"}, "method": {"name": "HSE06 supercell at one k-point, with the atoms held where r²SCAN left them after a search in PBEsol, and corrected for its size", "program": "VASP 6.6.1, with our DFT code for the band gap and the permittivities, and pydefect 0.10.1 for the correction", "known_error": "Only two deep acceptors' levels were checked, which were 0.06 and 0.13 eV deeper than measured; it binds localised holes less deeply than our study in r²SCAN, by up to 2 eV in the widest gaps."}, "notes": ["Charges from +3 to −1 were calculated, in a supercell of 80 atoms whose images lie 11.5 Å apart. There, at one mean-value k-point, away from Γ, VASP relaxed 13 defect structures with PBEsol, and then, with r²SCAN, the best at each charge that the defect held. A relaxation stops, often at its first step in the second functional, once it is predicted to gain under 4 meV more in the first or 8 meV in the second, and that gain is counted. One that runs out of steps may have up to 50 meV left. The size correction (after Kumagai and Oba) uses a static permittivity of 22 to 28 by axis.", "This Mg has no valence electron left to give once the defect's charge is −1, so at +1 the further holes are on the host's atoms, some of which may have formed a new bond. Only the nearest neighbours are listed, so longer bonds may be left out.", "The remaining notes are on the crystal's structure and ground state.", "The gap in r²SCAN is typically 20 to 30% too narrow, by our tests."], "caution": "Some of these results are doubtful; see the notes after them.", "values": {"host_band_gap_eV": 4.3, "stable_charges": [1, -1], "transition_levels": [{"charges": "+1/-1", "above_valence_band_eV": 0.65, "below_conduction_band_eV": 3.65}]}, "structure": {"cell": {"a": 5.95, "b": 8.251, "c": 5.735}, "sites": [["La", "4c", 0.0533, 0.25, 0.4845], ["In", "4a", 0, 0, 0], ["O", "4c", 0.4552, 0.25, 0.6129], ["O", "8d", 0.1983, 0.5597, 0.696]], "relaxed_in": "r²SCAN", "starting_structure": "a measured one from the Crystallography Open Database"}, "ground_state": {"method": "r²SCAN", "program": "our DFT code", "energy_above_hull_meV_per_atom": 0, "magnetic_order": "none"}, "notes_on_the_results": {"notes": ["VASP then ran HSE06 on three of the defect's structures and on the perfect cell, with the atoms held. Those are the states that were stable in r²SCAN or might become so, and the hybrid hasn't tested any other charge. The valence-band top is the perfect cell's highest level, moved by r²SCAN's step from its k-point to the true top, and the gap of 4.3 eV is HSE06's by our DFT code.", "As the Fermi level rises through the gap, the defect's charge goes from +1 to −1. (+1/−1) lies 0.65 eV above the valence-band top and 3.65 eV below the conduction-band bottom. It takes more than one electron at once (negative U), and there the charge 0 lies 0.38 eV higher.", "Counting from the valence-band top, the study from r²SCAN's energies, in the same gap, has (+1/0) unsettled at 0.45 eV; (0/−1) at 0.61 eV. That study's energy at a charge of 0 isn't plain r²SCAN's, whose self-interaction tends to spread a carrier. The trapped hole's energy is taken from its orbital, as calculated in the same structure without that carrier.", "At a charge of −1, it has 6 O at 2.11 to 2.15 Å, where In had 6 O at 2.17 Å. At a charge of +1, it has 6 O at 1.97 to 2.18 Å, where In had 6 O at 2.17 Å, and lies 0.3 Å off the site, and one O atom has moved 1.0 Å off its site.", "At a charge of +1, HSE06 leaves a force of 0.8 eV/Å, net of any in the perfect cell, on an atom, so that state might gain up to some tenths of an eV by relaxing. With self-interaction taken out, the study in r²SCAN traps a hole 0.61 eV from the valence-band top, at a charge of 0. Methods can differ by half an eV or more on such a carrier, even on one structure.", "HSE06 often makes so wide a gap too narrow, by a few tenths of an eV or, in the widest, by over 2 eV, so levels may lie further from one edge or both than is given, and one just inside the true gap may be missed.", "The remaining notes are on the crystal's structure and ground state.", "Only estimates put some other structures of this formula higher, so one may still be lower. They rest partly on a stored DFT result in our DFT code's r²SCAN, and partly on structures that a learned potential relaxed, and DFT didn't."]}, "run_times": {"this_property": ["Our DFT code, r²SCAN single point (20 atoms, 36 k-points): 11 s on 4 vCPUs (Intel Xeon 6975P-C).", "Our DFT code, HSE06 single point with band energies (20 atoms, 24 k-points, bands at 2 k-points): 52 s on 16 vCPUs (AMD EPYC).", "Our DFT code, r²SCAN single point with band energies (20 atoms, 64 k-points, bands at 4 k-points): 9 s on 4 vCPUs (AMD EPYC 9R45).", "Our DFT code, r²SCAN DFPT Γ-point phonons, permittivity and Born charges with their ground state (20 atoms, 36 k-points, further k-points of its own for the field's response): 1.9 min on 4 vCPUs (AMD EPYC 9R45).", "pydefect, finite-size charge corrections, 23 runs: 2 to 4 s each on 4 vCPUs (AMD EPYC), summing to 59 s.", "Its runs, timed or not, include those on the perfect crystal, and the semilocal search for the defect's structures."]}}